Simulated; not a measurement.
{"formula": "MgPd6Al8", "space_group": "R-3", "property": "orbital make-up of the electronic states", "method": {"name": "r²SCAN, with Löwdin's projections of the states", "program": "our DFT code", "known_error": "In our tests on 61 crystals, our DFT code and VASP agreed within 0.05 eV on a centre and 1 point on a share nine times in ten, but another choice of orbitals often changes a share by 10 to 60% of itself, and typically moves a centre by 0.1 eV, or by 0.3 for an early metal's d and 0.7 for a metal's p."}, "notes": ["Our DFT code projects the states on free atoms' orbitals, made orthogonal by Löwdin's method, and our own script averages over energy, so counts and shares are approximate.", "A shell's centre is the mean energy of the middle 80% of its filled states, over all its element's atoms, and its marks are the means around their 10% and 90% points. Its count includes its share of the bonds, so a formally empty shell has one too.", "Energies are from the Fermi level, and states are counted down to −12 eV, or −17 for Al 3p. A shell may have gaps between its marks, so its centre is a mean and needn't be a level. Weight in a distant band can pull a mark far out, and the centre too.", "Densities of states are of both spins, and are converged to about 5%, except beside narrow peaks and in dips. Those at the Fermi level are averaged over about 0.1 eV, so beside a steep edge they take in its tail.", "The rest of the states lies in shells that aren't named, such as most elements' outer s, or in no orbital, as between the atoms. Most metals' empty p shells aren't projected on, so their neighbours' counts and shares take in part of that weight."], "structure": {"cell": {"a": 7.358, "c": 15.484}, "sites": [["Mg", "3a", 0, 0, 0], ["Pd", "18f", 0.0003, 0.3395, 0.947], ["Al", "6c", 0, 0, 0.3337], ["Al", "18f", -0.0004, 0.3322, 0.1179]], "relaxed_in": "r²SCAN", "starting_structure": "a calculated one from the Alexandria database"}, "values": {"filled_shells": {"Pd 4d": {"electrons_per_atom": 9.4, "centre_eV": -4.1, "lower_mark_eV": -5.8, "upper_mark_eV": -2.6}, "Al 3p": {"electrons_per_atom": 2.2, "centre_eV": -3.5, "lower_mark_eV": -7.2, "upper_mark_eV": -0.6}}, "states_at_the_fermi_level_per_eV_per_atom": 0.24, "mean_states_per_eV_per_atom_in_ranges_from_the_fermi_level": {"−1.5 to 0 eV": 0.37, "−0.3 to 0 eV": 0.26, "0 to 0.3 eV": 0.24, "0 to 1.5 eV": 0.21}, "shares_at_the_fermi_level_percent": {"Al 3p": 59, "Pd 4d": 19, "the rest": 22}, "states_at_the_fermi_level_per_eV_per_atom_of_its_element": {"Pd 4d": 0.11, "Al 3p": 0.26}}, "ground_state": {"method": "r²SCAN", "program": "our DFT code", "energy_above_hull_meV_per_atom": 17, "magnetic_order": "none"}, "notes_on_the_results": {"notes": ["Within 1.5 eV of the Fermi level the density of states, per eV and atom and averaged over about 0.1 eV, is highest (0.48) at −0.95 eV. Within 1.5 eV of the Fermi level it is lowest (0.18) at +1.30 eV."]}, "run_times": {"this_property": ["Our DFT code, r²SCAN single point with density of states (15 atoms, 6×6×6 k-mesh, 11×11×11 k-mesh for the density of states): 28 s on 16 vCPUs (AMD EPYC)."]}}